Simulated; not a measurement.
{"formula": "K3Cu2CoF9", "space_group": "P4/mmm", "property": "electric field gradients and quadrupole couplings", "method": {"name": "r²SCAN+U (U = 3 eV on Cu and 2.3 eV on Co)", "program": "dft", "known_error": "In our tests on 74 crystals, none a known magnet or with a U, 83 quadrupole couplings lay typically 10% from the measured ones, but small ones can be far off, and in four salts with nearly degenerate d orbitals Fe's Mössbauer splittings were mostly 1.6 to 3 times too large."}, "notes": ["The gradients are for atoms at rest. Vzz is the tensor's principal value of largest size. A coupling is the size of eQVzz/h, for the isotope's tabulated quadrupole moment Q (Stone, IAEA, INDC(NDS)-0833, 2021). A site's number counts its element's sites in the structure's order.", "The gradients are those of the magnetic state, whose order, uneven filling of the orbitals or slight distortion can give a site a gradient or an asymmetry that the structure's symmetry forbids. Where it makes a site's atoms differ, the largest is given. An NQR line leaves out the hyperfine field of that order, which would split it.", "The remaining notes are on the crystal's structure and ground state.", "In our tests on five chlorides and bromides, the gap in r²SCAN with a U was up to 1.5 eV too narrow. We have tested no fluoride, whose gap may be several eV too narrow.", "r²SCAN+U can choose the wrong magnetic order, or give one to a crystal that really has none.", "Where Cu is beyond divalent, the gap and the moments can be false: r²SCAN with a U gave both to LaCuO₃, whose films are paramagnetic metals (Wang et al., arXiv:2504.07369, 2025)."], "caution": "The crystal's structure or ground state is in some doubt; see the notes after the results.", "values": {"sites": {"K1": {"Vzz_1e21_V_per_m2": -0.31, "asymmetry": 0.01, "isotope": "39K", "quadrupole_coupling_size_MHz": 0.446, "highest_NQR_line_MHz": 0.223}, "K2": {"Vzz_1e21_V_per_m2": -0.22, "asymmetry": 0.2, "isotope": "39K", "quadrupole_coupling_size_MHz": 0.328, "highest_NQR_line_MHz": 0.165}, "Cu": {"Vzz_1e21_V_per_m2": 32.1, "asymmetry": 0.0, "Vzz_axis": "along c (towards a neighbouring F)", "isotope": "63Cu", "quadrupole_coupling_size_MHz": 171, "highest_NQR_line_MHz": 85.3}, "Co": {"Vzz_1e21_V_per_m2": 9.41, "asymmetry": 0.05, "isotope": "59Co", "quadrupole_coupling_size_MHz": 95.6, "highest_NQR_line_MHz": 20.5}, "F1": {"Vzz_1e21_V_per_m2": 14.5, "asymmetry": 0.0}, "F2": {"Vzz_1e21_V_per_m2": 9.25, "asymmetry": 0.16}, "F3": {"Vzz_1e21_V_per_m2": 12.2, "asymmetry": 0.06}, "F4": {"Vzz_1e21_V_per_m2": 8.83, "asymmetry": 0.03}}}, "structure": {"cell": {"a": 4.11, "c": 11.703}, "sites": [["K", "1a", 0, 0, 0], ["K", "2g", 0, 0, 0.3259], ["Cu", "2h", 0.5, 0.5, 0.164], ["Co", "1d", 0.5, 0.5, 0.5], ["F", "1c", 0.5, 0.5, 0], ["F", "2e", 0, 0.5, 0.5], ["F", "2h", 0.5, 0.5, 0.3272], ["F", "4i", 0, 0.5, 0.1642]], "relaxed_in": "r²SCAN+U (U = 3 eV on Cu and 2.3 eV on Co)", "starting_structure": "a calculated one, made by putting other elements into a structure from the Materials Project or the Crystallography Open Database and relaxing it with the learned potential PET-OMat"}, "ground_state": {"method": "r²SCAN+U", "program": "dft", "energy_above_hull_meV_per_atom": 19, "magnetic_order": "antiferromagnetic"}, "notes_on_the_results": {"notes": ["By Löwdin's projections, Cu's d orbitals hold 9.14 electrons, and dxy + dx²−y² − (dxz + dyz)/2 − dz² is +0.81, with z along the axis of Vzz. These counts move charge from anions to cations, so they compare only between sites with like neighbours, and to about 0.03 electron. A positive imbalance makes Vzz more positive, but uneven p orbitals, which aren't counted, often outweigh it.", "The remaining notes are on the crystal's structure and ground state.", "The electrons with a U may settle in several states, and this is the lowest that a search found in this cell."]}, "run_times": {"this_property": ["r²SCAN+U single point with electric field gradients (30 atoms, 100 k-points, spin-polarised): 43 s on 16 vCPUs (AMD EPYC).", "r²SCAN+U single point (30 atoms, 100 k-points, spin-polarised): 2.0 min on 16 vCPUs (Intel Xeon).", "Together these used 44 vCPU-minutes."]}}